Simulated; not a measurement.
{"formula": "BaSn2", "space_group": "Fd-3m", "property": "Bader charges", "method": {"name": "r²SCAN, with Bader's analysis of the density", "program": "our DFT code", "known_error": "In our tests on over 100 crystals, our DFT code's and VASP's mean charges of an element differed by 0.01 e in the median, and by about 0.3 e at most, in perchlorates, where our DFT code's match a calculation with all the electrons."}, "notes": ["A Bader charge is not an oxidation state: in a salt it's usually smaller, and in an alloy it also counts how the atoms share the space.", "Our own script averages the atoms' charges, and gives any maximum of the density on a bond between two like atoms of a non-metal or metalloid to those atoms.", "Electrons between the atoms, as in an electride, count as an atom's unless the density has a maximum there.", "The values leave out spin–orbit coupling."], "values": {"mean_charges_e": {"Ba": 1.16, "Sn": -0.58}, "mean_basin_volumes_Å3": {"Ba": 29.3, "Sn": 33.4}}, "structure": {"origin_choice": 2, "cell": {"a": 9.163}, "sites": [["Ba", "8a", 0.125, 0.125, 0.125], ["Sn", "16d", 0.5, 0.5, 0.5]], "relaxed_in": "r²SCAN", "starting_structure": "a calculated one from the Alexandria database"}, "ground_state": {"method": "r²SCAN", "program": "our DFT code", "energy_above_hull_meV_per_atom": 132, "magnetic_order": "none"}, "notes_on_the_results": {"notes": ["The remaining notes are on the crystal's structure and ground state.", "The crystal lies 132 meV per atom above another structure of this formula, a measured one (COD 8102994) in space group P-3m1."]}, "run_times": {"this_property": ["Our DFT code, r²SCAN single point with Bader charges (6 atoms, 8×8×8 k-mesh): 9 s on 4 vCPUs (Intel Xeon)."]}}